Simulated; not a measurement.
{"material": "amorphous Si₅₆N₄₄ at 2.608 g/cm³", "nominal_atomic_percent": {"N": 44.0, "Si": 56.0}, "how_its_cells_were_made": "Learned potentials (NEPs) cooled 6 melts of about 100 atoms (starting temperature 3400 to 3900 K) at 6 to 25 K/ps, at the stated density. Of several coolings of each, the amorphous one of lowest energy was annealed by the learned potential PET-MAD. The amorphous ones were 5 from NEP89 and 1 from the NEP fitted to PBEsol. VASP, in r²SCAN+rVV10 without spin, then relaxed each glass's atoms at 0 K. Springs hindered gas molecules from forming while it was hot. The density is an input. So fast a quench leaves far more dangling bonds than a real film has, and the composition may really crystallise or unmix.", "cell": "Number 1 of 6. One cell's values scatter about the glass's.", "atoms_in_the_cell": {"N": 44, "Si": 56}, "structure": {"method": "A learned potential's quench, last relaxed in r²SCAN+rVV10 by our DFT code.", "cubic_cell_side_angstrom": 11.17, "positions_angstrom": {"N": [[7.79, 0.39, 10.35], [10.72, 6.33, 5.1], [2.39, 5.91, 5.21], [9.9, 10.93, 3.57], [2.83, 1.62, 3.28], [6.3, 7.77, 6.6], [9.14, 1.25, 8.12], [0.16, 5.76, 2.56], [0.67, 0.56, 8.36], [3.43, 10.06, 2.9], [4.66, 10.88, 9.6], [1.34, 8.12, 3.71], [1.41, 10.83, 4.64], [9.48, 9.75, 9.01], [0.8, 10.23, 1.91], [10.87, 1.6, 5.8], [4.96, 1.34, 7.39], [10.68, 7.54, 10.31], [7.08, 10.38, 7.71], [0.69, 1.45, 11.07], [9.01, 8.12, 6.72], [0.66, 3.5, 9.14], [0.54, 8.66, 7.99], [9.5, 9.92, 0.71], [4.35, 0.1, 5.05], [0.97, 3.58, 4.31], [3.92, 6.71, 7.33], [0.77, 9.96, 10.43], [2.47, 1.9, 6.15], [10.25, 10.49, 6.42], [6.35, 4.96, 7.98], [5.32, 1.01, 2.21], [4.41, 9.53, 7.54], [10.43, 6.0, 8.0], [3.91, 8.32, 5.01], [0.76, 4.22, 6.64], [3.03, 0.41, 0.57], [8.21, 5.48, 6.39], [9.79, 8.22, 2.85], [2.87, 1.81, 9.19], [4.55, 5.97, 10.07], [1.77, 6.09, 8.84], [3.51, 8.17, 9.91], [3.25, 4.04, 7.62]], "Si": [[9.23, 3.0, 1.31], [7.97, 8.01, 2.77], [10.26, 9.9, 2.3], [0.94, 2.74, 5.79], [2.8, 7.25, 4.16], [6.59, 6.08, 6.6], [3.54, 9.64, 9.05], [3.67, 0.49, 2.18], [9.62, 6.45, 6.5], [5.89, 4.97, 9.69], [1.73, 9.77, 3.28], [5.58, 2.84, 10.8], [7.78, 2.12, 10.69], [1.27, 10.12, 8.8], [8.34, 11.02, 8.81], [11.01, 7.19, 3.56], [9.8, 5.28, 1.76], [1.32, 11.05, 0.47], [6.95, 2.86, 5.18], [4.56, 9.73, 4.18], [4.58, 8.12, 6.6], [10.33, 4.53, 9.1], [10.84, 0.03, 4.91], [6.94, 0.26, 2.54], [7.5, 5.79, 2.23], [10.14, 9.18, 7.47], [0.33, 2.6, 1.15], [1.78, 2.98, 2.91], [9.84, 6.08, 10.8], [10.54, 0.78, 7.26], [5.76, 2.75, 1.96], [7.53, 6.11, 11.0], [10.35, 9.27, 10.48], [3.6, 5.26, 6.36], [5.27, 4.92, 2.76], [1.63, 4.5, 8.12], [5.4, 1.25, 5.72], [7.49, 9.02, 6.48], [3.96, 1.09, 10.37], [7.81, 10.4, 0.5], [1.14, 1.86, 9.46], [3.43, 2.25, 7.59], [2.71, 0.78, 4.84], [7.84, 2.33, 3.03], [6.79, 8.27, 0.54], [3.41, 6.68, 8.99], [5.41, 4.72, 5.05], [0.84, 5.12, 5.17], [0.35, 7.12, 8.81], [1.55, 4.99, 1.67], [5.41, 10.86, 8.04], [4.5, 7.38, 0.02], [7.62, 4.01, 7.18], [6.95, 9.65, 4.13], [3.52, 6.37, 2.0], [8.77, 2.83, 8.72]]}}, "density": {"method": "It's an input.", "g_per_cm3": 2.61}, "pressure": {"method": "The static pressure at that density, in r²SCAN+rVV10 by our DFT code.", "known_error": "It was within 1.5 GPa of VASP's in 19 films. It depends on the quench, and isn't a prediction of a deposited film's stress.", "gpa": -3.6}, "thermal_conductivity": {"method": "Calculated by the harmonic theory of Allen and Feldman, in r²SCAN+rVV10 without spin, by our plane-wave PAW DFT code. That relaxed the cell's atoms again at its volume, to 0.003 eV/Å, and found its force constants by perturbation theory, at 500 eV and the k-point (¼, ¼, ¼). They were interpolated to 4×4×4 wavevectors, with the long-ranged forces of the Born charges. A mode's diffusivity sums its couplings to the others by the heat flux, and we gave that sum's delta function a Gaussian's standard deviation of 1.5 meV, which is four spacings of the lower half of the modes. The modes have Bose–Einstein statistics, and the structure is frozen at every temperature. Anharmonicity, the long free paths of sound waves, any electrons' heat and a film's interfaces are left out.", "known_error": "It failed its check, and can read far too low. For 17 films of silicon nitride, silicon and carbon at room temperature, it gave a median 0.7 of the measured value, and 0.4 to 1.0 for eight in ten. It told them apart no better than one constant does. Hydrogenated silicon came out at a third of the measured value, and a bulk diamond-like carbon at under a tenth. Three carbon films read 0.8 to 1.5 at room temperature, and 0.4 to 0.9 at 100 K.", "cautions": ["Some of these results are doubtful; see the notes after them."], "at_300_k_w_per_m_k": 1.06, "along_x_y_and_z_at_300_k_w_per_m_k": [0.995, 1.17, 1.03], "by_temperature_w_per_m_k": {"100 K": 0.462, "150 K": 0.698, "200 K": 0.864, "250 K": 0.98, "300 K": 1.06, "400 K": 1.17, "500 K": 1.23, "600 K": 1.27}, "notes_on_the_results": {"cautions": ["In this cell, halving or doubling the Gaussian changes the value at 100 K by 21%."]}}, "dielectric_response": {"method": "Perturbation theory in r²SCAN+rVV10 by our DFT code, on a shifted 2×2×2 mesh, with the ions' part from the harmonic modes at Γ. One soft mode can dominate that part in a cell.", "known_error": "These weren't checked against measurements, and defect levels in a quenched cell's gap can inflate them. In 16 cells the electronic constant was a median 7% above that of a method in VASP, and the static one 11%.", "electronic_dielectric_constant": 6.83, "static_dielectric_constant": 10.2, "mean_born_charges_e": {"N": -2.82, "Si": 2.21}}, "run_times": ["r²SCAN+rVV10 relaxation, perturbation theory with a field and Allen–Feldman sums in our DFT code (100 atoms): 681 s on 16 vCPUs (AMD EPYC)."]}